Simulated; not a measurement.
{"formula": "Ti6InGa", "space_group": "Pm-3", "property": "altermagnetism and spin splitting", "method": {"name": "r²SCAN", "program": "dft", "known_error": "Its classing of a given order agreed with a second analysis for all 137 antiferromagnets in our tests, so it is as sure as the calculated order and structure."}, "notes": ["In the calculated order, spins are opposed in half of the Ti–Ti pairs at 2.53 Å and in half at 2.63 Å. The real crystal's pattern can be another.", "The remaining notes are on the crystal's structure and ground state.", "r²SCAN can give a metal moments that are too large, or that the real one lacks, and can choose the wrong order."], "values": {"is_altermagnet": false, "largest_spin_moment_within_a_sphere_μB": 0.62}, "structure": {"cell": {"a": 5.158}, "sites": [["Ti", "6f", 0.2546, 0, 0.5], ["In", "1a", 0, 0, 0], ["Ga", "1b", 0.5, 0.5, 0.5]], "relaxed_in": "r²SCAN", "starting_structure": "a calculated one from the Open Quantum Materials Database"}, "ground_state": {"method": "r²SCAN", "program": "dft", "energy_above_hull_meV_per_atom": 28, "magnetic_order": "antiferromagnetic"}, "notes_on_the_results": {"notes": ["It isn't an altermagnet, since a translation takes one spin's atoms to the other's, which makes the two spins' bands the same at every k-point. None of the orders that were searched is one."]}}